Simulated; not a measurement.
{"formula": "NbRu2P12", "space_group": "C2/c", "property": "band gap", "method": {"name": "HSE06, without phonons or spin–orbit coupling", "program": "dft", "known_error": "In our tests HSE06 closed several narrow gaps, of up to 0.3 eV, and an optical one of 0.75 eV. A zero can also be false where the real crystal has a lower symmetry."}, "values": {"band_gap_eV": 0.0}, "structure": {"cell": {"a": 16.417, "b": 5.853, "c": 10.824, "beta": 115.88}, "sites": [["Nb", "4e", 0, 0.1948, 0.25], ["Ru", "8f", 0.1792, 0.3101, 0.0467], ["P", "8f", 0.0275, 0.4571, 0.9236], ["P", "8f", 0.0619, 0.1459, 0.6651], ["P", "8f", 0.1138, 0.0637, 0.5033], ["P", "8f", 0.152, 0.3209, 0.2455], ["P", "8f", 0.1753, 0.3281, 0.8289], ["P", "8f", 0.2275, 0.3108, 0.5755]], "relaxed_in": "r²SCAN", "starting_structure": "a guess, made by putting other elements into another crystal's structure, and relaxing or resizing it with learned potentials"}, "ground_state": {"method": "r²SCAN", "program": "dft", "energy_above_hull_meV_per_atom": 23, "band_gap_eV": 0.0, "magnetic_order": "none"}, "run_times": {"this_property": ["HSE06 single point with band energies (30 atoms, 36 k-points, bands at 9 k-points): 38 s on 32 vCPUs (AMD EPYC)."]}}